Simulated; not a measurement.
{"formula": "LaBiO2Te", "space_group": "I4mm", "property": "dielectric response", "method": {"name": "r²SCAN perturbation theory, at 0 K", "program": "dft", "known_error": "In our tests of r²SCAN on salts of Pb or Bi, without spin–orbit coupling, the static permittivity was typically 17% from the measured one and up to 68% (12 crystals), and no electronic permittivity under 10 was compared with a measurement."}, "notes": ["r²SCAN can greatly overstate the polar distortion of a salt of Pb or Bi, and the frequencies and the static permittivity may then be well off.", "The indices and the reflectance, at normal incidence, hold well below the gap and above the vibrations, and the polarisability is by Clausius and Mossotti's relation. A single permittivity is a mean over directions, and the single index and the reflectance follow from the mean electronic permittivity. The principal indices are listed lowest first, and the birefringence is their spread.", "Tensors have x along a and y in the plane of a and b, and a Born tensor is that of the atom at its site's listed position, with a row for each direction of the field.", "The listed frequencies are harmonic, at Γ and transverse, with each degenerate set given once. Stability away from Γ wasn't calculated.", "The static permittivity is for a cell that keeps its shape, so it leaves out any part from a piezoelectric strain.", "The remaining notes are on the crystal's structure and ground state.", "Without spin–orbit coupling, the gap in r²SCAN of a compound of Pb, Bi or Po can be far wider than the real one, as it is in PbTe and Bi₂Te₃.", "With spin–orbit coupling a gap in r²SCAN is usually too narrow, so it needn't be nearer the real one than the gap without."], "caution": "Some of these results are doubtful; see the notes after them.", "values": {"static_permittivity": 89.4, "electronic_permittivity": 9.16, "ionic_permittivity": 80.3, "refractive_index": 3.03, "principal_refractive_indices": [2.759, 3.152, 3.152], "birefringence": 0.393, "reflectance_below_the_gap": 0.253, "electronic_polarisability_Å3_per_formula_unit": 18.6, "static_permittivity_tensor": [[121, 0, 0], [0, 121, 0], [0, 0, 27.0]], "electronic_permittivity_tensor": [[9.93, 0, 0], [0, 9.93, 0], [0, 0, 7.61]], "born_charges_e": [{"site": "La", "mean": 4.65, "tensor": [[4.38, 0, 0], [0, 4.38, 0], [0, 0, 5.17]]}, {"site": "Bi", "mean": 5.59, "tensor": [[6.33, 0, 0], [0, 6.33, 0], [0, 0, 4.11]]}, {"site": "O", "mean": -3.58, "tensor": [[-3.05, 0, 0], [0, -4.33, 0], [0, 0, -3.37]]}, {"site": "Te", "mean": -3.07, "tensor": [[-3.33, 0, 0], [0, -3.33, 0], [0, 0, -2.54]]}], "infrared_active_frequencies_cm-1": [40, 83, 105, 169, 249, 385, 408], "permittivity_that_each_adds": [64.5, 4.77, 0.36, 0.13, 8.97, 1.56, 0.03], "other_optical_frequencies_cm-1": [325], "highest_polar_longitudinal_frequency_cm-1": 495}, "structure": {"cell": {"a": 4.068, "c": 12.886}, "sites": [["La", "2a", 0, 0, 0], ["Bi", "2a", 0, 0, 0.3128], ["O", "4b", 0, 0.5, 0.4005], ["Te", "2a", 0, 0, 0.6516]], "relaxed_in": "r²SCAN", "starting_structure": "a calculated one from the Open Quantum Materials Database"}, "ground_state": {"method": "r²SCAN", "program": "dft", "energy_above_hull_meV_per_atom": 51, "magnetic_order": "none"}, "notes_on_the_results": {"notes": ["The least direct gap is only 1.50 eV in r²SCAN, whose gaps are usually too narrow, and spin–orbit coupling is left out, so the electronic permittivity and the figures that follow from it may be far off.", "Of the 80.3 that the ions add to the mean permittivity, 64.5 comes from the vibration at 40 cm⁻¹ (kinetic energy 50% Bi and 45% Te) and 8.97 from that at 249 cm⁻¹ (91% O). The polar vibrations' mean frequency, weighted by what each adds and taken over inverse squares, is 44 cm⁻¹.", "The lowest optical vibration's kinetic energy is 50% Bi and 45% Te, and the highest one's 99% O.", "The stiffness against its softest strain is too small, or too uncertain, to tell whether the structure is mechanically stable."]}, "run_times": {"this_property": ["r²SCAN DFPT Γ-point phonons, permittivity and Born charges with their ground state (5 atoms, 243 k-points, 1,125-point k-mesh for the density and further k-points of its own for the field's response): 51 s on 16 vCPUs (Intel Xeon).", "r²SCAN DFPT Γ-point phonons with their ground state (5 atoms, 800 k-points): 33 s on 16 vCPUs (Intel Xeon).", "Together these used 22 vCPU-minutes."]}}